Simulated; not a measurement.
{"fragment": "SiHBr", "formula": "SiHBr", "face": "tetragonal WSi₂(112)", "about": "Part of a network of reactions for the thermal atomic layer deposition of WSi2 on itself. The slab was cut from the crystal at rev-vdW-DF2's lattice (a = 3.226, c = 7.858 Å), and is 8.4 Å thick, with its lowest 57% of atoms held and Si outermost. In rev-vdW-DF2 it had the lowest surface energy of 19 endings of 9 low-index faces that aren't polar, each in its smallest cell, at chemical potentials midway between those of the film's equilibria with its two neighbouring solids. In rev-vdW-DF2's tests of this slab with Cl, CO and an adatom, a finer k-mesh than the energies' moved an energy of adsorption by up to 0.005 eV (0.3%), a wider cell (where the site was the same) by 0.04 eV (2.4%), and more held layers by 0.09 eV (5.5%), where the percentages are of those energies' mean size. Its outer atoms shift off their symmetric places, in patterns that lie within 0.02 eV a cell of one another. The film is taken to be this form of the crystal, though it may grow in another, or be amorphous.", "method": "Plane-wave PAW DFT. rev-vdW-DF2 made the structures and vibrations, from starts that learned potentials proposed, and r²SCAN+rVV10, optB88-vdW and RPBE are single points on those structures. optB88-vdW is close kin to rev-vdW-DF2, so their agreement shows little, and RPBE has no dispersion, so it binds large fragments too weakly. A star marks what is adsorbed. Each fragment is alone in its cell on a clean face, where a film that grows is crowded and rough. Energies are electronic, with no zero-point energy unless they say so. The slab is W24Si60, with its lowest 48 atoms held, in a cell of 1.24 nm² by 25 Å, with a dipole correction. Its k-mesh is 2×2 shifted for structures and 3×3 for energies, which are extrapolated from a Gaussian smearing of 0.2 eV. Each energy had a search for lower electronic states. rev-vdW-DF2's also tested for a magnet, and the other methods have spin only where it found one. Free molecules and solids were relaxed in rev-vdW-DF2 too, in cells and meshes of their own, and each method has one cutoff for them and the slab. Atoms count as bonded within 1.22 times the sum of their covalent radii plus 0.1 Å, and hollows of different stacking aren't told apart. Wavenumbers are with the slab held still, so by the reduced mass the stretch of a bond to one of its atoms is too low, by up to about half where that atom is much the lighter.", "search": "The learned potential PET-MAD relaxed 40 starts, which were made by docking it at random sites. It then tried 16 changes to the lowest. Another learned potential relaxed 96 more starts. DFT relaxed 5 of the proposed structures.", "known_errors": ["Against 9 binding energies of H, O and small molecules on Ru, Rh and Ir, derived from measurements, the mean absolute error was 0.33 eV (29% of the mean size) in rev-vdW-DF2, 0.49 (43%) in r²SCAN+rVV10, 0.33 (29%) in optB88-vdW and 0.29 (25%) in RPBE. In rev-vdW-DF2, all of them were too strong. RPBE's error is mostly that of NH₃ and two alkanes, which it binds too weakly or not at all. In rev-vdW-DF2, 7 differences between them of over 0.2 eV (0.61 on average) were 25% off, and 100% had the right sign. So rev-vdW-DF2 missed our pass mark (0.2 eV and 25%, with differences under 50% off and 85% right in sign). Trends between faces are barely tested. No measured case had a halogen, a precursor or a large ligand, or was on Mo or a compound.", "A random 75 early fragments were searched again, about three times as hard and from another seed. In rev-vdW-DF2 that found a state over 0.1 eV lower (3% of a mean formation energy) in 6 of them, by at most 0.8 eV. The larger ones among them had had about 50 to 65 starts on PET-MAD, where later ones have 112."], "formation_energy_eV": {"reaction": "SiH4(g) + HBr(g) → SiHBr* + 2 H2(g)", "rev-vdW-DF2": -1.59, "r²SCAN+rVV10": -1.7, "optB88-vdW": -1.56, "RPBE": -0.98, "range": "0.72 eV, 49% of their mean size (0.14 eV without RPBE)", "signs": "agree"}, "in_rev-vdW-DF2": {"bonded": "Si to 1 Si and 1 W", "bonds_to_the_slab_Å": {"Si1–Si(s)": [2.27], "Si1–W(s)": [2.56]}, "own_bonds_Å": {"Si1–H2": 1.5, "Si1–Br3": 2.27}, "bader_charge_e": 0.03, "bader_charges_e": {"Si1": 1.31, "H2": -0.62, "Br3": -0.66}, "work_function_eV": {"clean": 4.63, "with_it": 4.81}, "d_band_centre_of_the_bonded_atoms_when_clean_eV": -0.31, "largest_move_of_a_slab_atom_Å": 0.59, "wavenumbers_cm-1": "19 45 92 233 289 413 533 718 2119", "poses_and_their_eV_above_it_on_the_structures_mesh": [["Si to 1 Si and 1 W", 0.0], ["Si to 2 Si and 1 W", 0.05], ["Si to 2 Si", 0.07], ["Si to 2 Si", 0.19]], "structure_Å": "Si1 0.00 0.00 1.34; H2 0.85 -0.93 2.13; Br3 -0.64 1.61 2.81; W(s) 0.29 0.51 -1.16; Si(s) -1.65 -0.98 0.11"}, "doubts": ["Some of these results are doubtful; see the notes after them."], "notes_on_the_results": {"doubts": ["It moves distant atoms of the slab by up to 0.46 Å, so its energy may include a change of the face itself."]}, "run_times": ["a search for a fragment's poses with the learned potential PET-MAD (87 atoms): 138 s on 16 vCPUs (AMD EPYC).", "relaxations with a learned potential, and not DFT (87 atoms): 15 s on one shared H100.", "rev-vdW-DF2 relaxation of a slab, 6 runs (84 to 87 atoms): 26 to 794 s each on 16 vCPUs (AMD EPYC, Intel Xeon).", "rev-vdW-DF2 single point on a slab, with a search for lower electronic states, 3 runs (84 to 87 atoms): 16 to 1,129 s each on 16 vCPUs (AMD EPYC, Intel Xeon).", "r²SCAN+rVV10 single point on a slab, with a search for lower electronic states, 2 runs (84 to 87 atoms): 82 to 102 s each on 16 vCPUs (AMD EPYC).", "optB88-vdW single point on a slab, with a search for lower electronic states, 2 runs (84 to 87 atoms): 29 to 35 s each on 16 vCPUs (AMD EPYC).", "RPBE single point on a slab, with a search for lower electronic states, 2 runs (84 to 87 atoms): 19 to 27 s each on 16 vCPUs (AMD EPYC).", "rev-vdW-DF2 force constants of an adsorbate by finite differences in the DFT code (87 atoms): 220 s on 16 vCPUs (AMD EPYC)."]}